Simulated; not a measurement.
{"formula": "PbTi4S8", "space_group": "R-3m", "property": "plasma frequency and Fermi velocity", "method": {"name": "r²SCAN", "program": "The DFT code and BoltzTraP2 26.3.1", "known_error": "In our tests on 28 metals, its plasma frequencies missed the measured ones by 13% in the median and were mostly too high, most of all in the magnets Fe and FeSn, at 1.7 and 2.6 times the measured."}, "notes": ["BoltzTraP2 interpolated the bands from 208 irreducible k-points. The sums over the Fermi surface are at 300 K, without spin–orbit coupling. The plasma frequency is Drude's, unscreened. All electrons are taken to have one mean free path λ, which isn't calculated. Correlations that make electrons heavier are left out.", "These are the figures of the magnetic order that is given, and can change much with that order.", "The remaining notes are on the crystal's structure and ground state.", "Without a U, r²SCAN can turn an insulating sulfide or selenide with moments into a metal, as r²SCAN did GaV₄S₈ in our tests, though most such metals had no gap in HSE06 either.", "r²SCAN can give a metal moments that are too large, or that the real one lacks, and can choose the wrong order."], "caution": "The crystal's structure or ground state is in some doubt; see the notes after the results.", "structure": {"cell": {"a": 6.88, "c": 21.235}, "sites": [["Pb", "3a", 0, 0, 0], ["Ti", "3b", 0, 0, 0.5], ["Ti", "9d", 0.5, 0, 0.5], ["S", "6c", 0, 0, 0.2328], ["S", "18h", 0.1657, 0.8343, 0.5675]], "relaxed_in": "r²SCAN", "starting_structure": "a calculated one from the Alexandria database"}, "values": {"plasma_frequency_eV": 2.12, "rms_fermi_velocity_1e5_m_per_s": 2.86, "resistivity_times_mean_free_path_1e-16_ohm_m2": 32.7, "lowest_plasma_frequency_eV": 0.54, "highest_plasma_frequency_eV": 2.57, "resistivity_times_mean_free_path_along_best_axis_1e-16_ohm_m2": 22.3, "resistivity_times_mean_free_path_along_worst_axis_1e-16_ohm_m2": 469, "spin_polarisation_of_current_percent": 19}, "ground_state": {"method": "r²SCAN", "program": "dft", "energy_above_hull_meV_per_atom": 9, "magnetic_order": "ferromagnetic", "kind_of_order_is_decided_in_this_method": false}, "notes_on_the_results": {"notes": ["The plasma frequency is 2.57 eV in the ab plane and 0.54 along c, with a root mean square of 2.12.", "The resistivity times λ is 22.3 × 10⁻¹⁶ Ω m² in the ab plane and 469 along c, with a harmonic mean of 32.7.", "The mean plasma frequency is 1.64 eV for the majority spin and 1.35 eV for the minority spin, which add in squares. In these sums the two spins have 0.25 and 0.22 states per eV and atom, with root-mean-square velocities of 3.01 and 2.67 × 10⁵ m/s. With one relaxation time, the current's spin polarisation is 19%, in favour of the majority spin.", "The remaining notes are on the crystal's structure and ground state.", "The crystal lies 9 meV per atom above another structure of this formula, one built by analogy with a form of FeTi₄S₈, in space group C2/m.", "The magnetic order is undecided, since the lowest states are too close to rank with confidence."]}, "run_times": {"this_property": ["r²SCAN single point with band energies, 5 runs (13 atoms, 400 k-points, spin-polarised): from 27 s (bands at 32 k-points) to 55 s (bands at 320 k-points) on 16 vCPUs (Intel Xeon), summing to 3.7 min.", "BoltzTraP2, band interpolation and Boltzmann transport, 3 runs (13 atoms, 10 bands): from 3 s (32 irreducible k-points) to 3 s (208 irreducible k-points) on 4 vCPUs (AMD EPYC), summing to 9 s.", "Together these used 60 vCPU-minutes."]}}